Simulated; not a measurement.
{"property": "migration barrier, by several methods", "host": "BAs", "host_structure": "zinc-blende", "defect": "interstitial Sb", "charge": 1, "unpaired_electrons": 0, "definition": "The highest point of the lowest path that was found on which the guest can travel without end in at least one direction, counted from the defect's lowest form (a form is a relaxed local minimum), at a fixed charge and spin. As for diffusion in equilibrium, the path needn't pass through that form, though a guest that starts there has to get out of it first. The guest may take a host atom's site while that atom stays beside it (within 3.3 Å for the lowest form, unless the path has a lower one, and about 4.7 Å on the way, or 0.3 Å more in the larger cell). It leaves out the energy to form the defect, and any trapping at others. That path is r²SCAN's, for travel in all three dimensions. A rough first look in r²SCAN tried the charges +3, +1, 0 and −1. This one was taken as the lowest of those over part of the gap. It needn't be the stable one at a given Fermi level.", "in_every_method": "The structures are r²SCAN's, in fixed supercells on the host's r²SCAN lattice, and the other methods' values are at those. A method shares the doubts of those that it builds on. There is no zero-point, thermal or spin–orbit term, and the two functionals have no added dispersion term. The values are for supercells with no spin polarisation, and a state with opposite moments on two parts of the defect can be lower. A charged cell has a uniform background, and no correction, which would nearly cancel in a barrier.", "check_against_measurements": "Only the two functionals were set against measurements of anything like this defect. The search can miss a lower form or path, which no later method would mend, and a measured barrier can include trapping or be along a harder direction.", "methods": [{"method": "r²SCAN", "program": "dft", "how": "Plane-wave PAW DFT, on the host's r²SCAN lattice, with the supercell fixed and all atoms free. Forms were relaxed from many starts and joined by climbing-image elastic bands, in r²SCAN at 420 eV, in 64 sites with 2×2×2 k-points. The search then went on from its low forms and hops in 216 sites with one mean-value k-point. In all it took 318 relaxations and 255 bands in r²SCAN. r²SCAN's barrier is from single points on the deciding structures, at 520 eV with 2×2×2 k-points. Those runs were made earlier, and aren't among the times below.", "known_error": "It missed 10 loosely measured barriers of interstitials, most in nitrides, by 0.43 eV on average (at worst 1.15 too low).", "barrier_eV": 3.23}, {"method": "HSE06", "program": "dft", "how": "r²SCAN's value, plus the change from r²SCAN to HSE06 in self-consistent single points, in 64 sites at 520 eV with 2×2×2 k-points.", "known_error": "With its own structures it did about as well as r²SCAN on those.", "barrier_eV": 3.21}, {"method": "RPA+ on r²SCAN's orbitals", "program": "dft", "how": "r²SCAN's value, plus the change from r²SCAN to exact exchange with random-phase correlation and a local short-range correction, evaluated once on r²SCAN's orbitals. That is for the whole cell of 64 sites at 500 eV, without the cores' correlation, at the one k-point (½, ½, 0).", "known_error": "It wasn't checked on this sort of defect, and was no nearer than r²SCAN to other guests' measured barriers. Another k-point moved its change by up to 0.24 eV in a test with a small gap, and by 0.03 or less in four others.", "barrier_eV": 2.97, "each_run_with_its_scf": ["28.9 minutes on 32 vCPUs, with 18 GiB", "24.9 minutes on 32 vCPUs, with 18 GiB"]}, {"method": "RPA+ on HSE06's orbitals", "program": "dft", "how": "HSE06's value, plus the change from HSE06 to exact exchange with random-phase correlation and a local short-range correction, evaluated once on HSE06's orbitals. That is for the whole cell of 64 sites at 500 eV, without the cores' correlation, at the one k-point (½, ½, 0).", "known_error": "It wasn't checked on this sort of defect, and was no nearer than r²SCAN to other guests' measured barriers. Other k-points moved its change by up to 0.05 eV in five hops in Si and Ge.", "barrier_eV": 3.01, "each_run_with_its_scf": ["32.6 minutes on 32 vCPUs, with 21 GiB", "22.8 minutes on 32 vCPUs, with 22 GiB"]}, {"method": "CCSD(T) embedded in RPA+", "program": "dft", "how": "The value in RPA+ on HSE06's orbitals, plus the change when coupled cluster with singles, doubles and perturbative triples replaces it for a region around the defect, in the same cell and at the same k-point. It keeps about 8 to 11 virtual natural orbitals for each occupied one, with an MP2 correction for more. The rest of the crystal stays in RPA+.", "known_error": "It wasn't checked on this sort of defect, and was no nearer than r²SCAN to other guests' measured barriers. A larger region or more virtual orbitals moved it by up to 0.03 eV in five simple closed-shell hops.", "why_null": "It wasn't run, since a region of whole shells, with all the nearest neighbours of the atoms that change, would have over about 48 occupied orbitals, the limit that was set for these machines' memory.", "barrier_eV": null}], "structures": {"about": "r²SCAN's places in the smaller cell, in Å, of the atoms near the change, at the minimum and then at the saddle, where like atoms are paired by nearness. The saddle needn't lie beside the minimum, so the arrows needn't show a single hop, and an atom's periodic image may be nearer to the guest than the place that is shown.", "unit_cell_ang": [[4.784, 0.0, 0.0], [0.0, 4.784, 0.0], [0.0, 0.0, 4.784]], "supercell_ang": [[0.0, 0.0, 9.568], [9.568, 0.0, 0.0], [0.0, 9.568, 0.0]], "atoms": ["Sb 0.00 0.00 0.00 → -1.12 0.53 -0.22", "B -0.94 1.84 0.94 → 1.76 1.44 -1.73", "B -2.03 1.26 2.03 → -0.95 1.62 1.47", "As 1.61 1.32 -1.61 → 1.05 -0.23 -0.87", "As -1.76 -0.60 1.76 → -2.12 0.22 2.31", "B -3.14 1.60 3.14 → -3.29 1.45 3.32", "As 0.47 2.73 2.02 → 0.50 2.70 2.11", "B -3.28 -1.25 0.67 → -3.13 -0.96 0.78", "B -0.67 -1.25 3.28 → -0.76 -1.00 3.23", "As -2.01 2.73 -0.47 → -2.13 2.85 -0.52", "B 1.68 -1.09 0.90 → 1.75 -1.08 0.81", "As 3.01 0.07 -3.01 → 2.90 0.22 -2.90", "As 2.97 2.72 -0.31 → 2.83 2.59 -0.43", "As 0.31 2.72 -2.97 → 0.43 2.59 -2.81", "B -0.90 -1.09 -1.68 → -0.76 -1.18 -1.82", "B -3.14 1.41 -1.61 → -3.21 1.42 -1.68", "As -1.97 2.68 4.37 → -1.98 2.63 4.40", "As -4.37 2.68 1.97 → -4.39 2.60 2.00", "As 2.81 -2.18 -0.42 → 2.90 -2.27 -0.42", "B -0.74 3.87 3.21 → -0.77 3.84 3.22", "As -1.99 0.20 -2.84 → -2.00 0.17 -2.93", "As 0.53 -2.35 2.04 → 0.41 -2.17 1.95", "As -2.04 -2.35 -0.53 → -1.97 -2.27 -0.45", "As 0.42 -2.18 -2.81 → 0.47 -2.30 -2.92", "B -3.21 3.87 0.74 → -3.22 3.86 0.84", "As -4.26 0.22 4.26 → -4.43 0.19 4.39", "B 1.61 1.41 3.14 → 1.65 1.39 3.20", "As -4.42 -2.27 1.97 → -4.35 -2.19 1.97", "As -1.97 -2.27 4.42 → -1.96 -2.22 4.36", "B -0.76 -3.43 0.76 → -0.76 -3.40 0.77", "B 4.06 -1.02 -1.62 → 4.04 -1.00 -1.63", "B 4.10 1.40 -4.10 → 4.02 1.41 -4.05", "B 4.04 3.81 -1.65 → 4.02 3.78 -1.62", "As -4.32 0.19 -0.41 → -4.36 0.21 -0.43", "B 1.65 3.81 -4.04 → 1.62 3.79 -4.01", "B -0.79 3.84 -1.65 → -0.75 3.84 -1.64", "B 1.65 3.84 0.79 → 1.63 3.78 0.76"]}, "run_times": ["r²SCAN single point, in the DFT code, 2 runs (65 atoms): 18 to 19 s each on 16 vCPUs (Intel Xeon).", "HSE06 single point, in the DFT code, 2 runs (65 atoms): 115 to 117 s each on 16 vCPUs (Intel Xeon).", "RPA+ single point on r²SCAN's orbitals, in the DFT code, 2 runs (65 atoms): 1,494 to 1,733 s each on 32 vCPUs (Intel Xeon).", "RPA+ single point on HSE06's orbitals, in the DFT code, 2 runs (65 atoms): 1,371 to 1,959 s each on 32 vCPUs (Intel Xeon)."]}